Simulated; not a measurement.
{"formula": "Ca3YSc3Te8", "space_group": "R-3m", "property": "electric field gradients and quadrupole couplings", "method": {"name": "r²SCAN+rVV10", "program": "dft", "known_error": "In our tests on 74 crystals, 83 quadrupole couplings of various elements lay typically 10% from the measured ones, and within 25% four times in five, though small ones can be far off."}, "notes": ["The gradients are for atoms at rest. Vzz is the tensor's principal value of largest size. A coupling is the size of eQVzz/h, for the isotope's tabulated quadrupole moment Q (Stone, IAEA, INDC(NDS)-0833, 2021). A site's number counts its element's sites in the structure's order.", "Spin–orbit coupling is left out, which can move the gradients at and beside Te. In our tests it moved some heavy elements' by next to nothing, and Bi's in Bi₂Se₃ by over half."], "caution": "Some of these results are doubtful; see the notes after them.", "structure": {"cell": {"a": 8.489, "c": 21.498}, "sites": [["Ca", "9d", 0.5, 0, 0.5], ["Y", "3a", 0, 0, 0], ["Sc", "9e", 0.5, 0, 0], ["Te", "6c", 0, 0, 0.256], ["Te", "18h", 0.1594, 0.8406, 0.5867]], "relaxed_in": "r²SCAN+rVV10", "starting_structure": "a calculated one from the Alexandria database"}, "values": {"sites": {"Ca": {"Vzz_1e21_V_per_m2": 0.33, "asymmetry": 0.43, "isotope": "43Ca", "quadrupole_coupling_size_MHz": 0.329, "highest_NQR_line_MHz": 0.069}, "Y": {"Vzz_1e21_V_per_m2": -0.25, "asymmetry": 0.0}, "Sc": {"Vzz_1e21_V_per_m2": -0.63, "asymmetry": 0.23, "Vzz_axis": "at 45° to its shortest bond (to Te)", "isotope": "45Sc", "quadrupole_coupling_size_MHz": 3.37, "highest_NQR_line_MHz": 0.719}, "Te1": {"Vzz_1e21_V_per_m2": 0.59, "asymmetry": 0.0}, "Te2": {"Vzz_1e21_V_per_m2": -6.36, "asymmetry": 0.04}}}, "ground_state": {"method": "r²SCAN+rVV10", "program": "dft", "energy_above_hull_meV_per_atom": 43, "magnetic_order": "none"}, "notes_on_the_results": {"notes": ["At Ca, Y, Te1 and Te2, a coarser mesh of k-points may change the gradient by up to a quarter, or by 0.04 × 10²¹ V/m² where it is small.", "The remaining notes are on the crystal's structure and ground state.", "The ground state's Fermi level lies about 0.7 eV above a gap of about 0.7 eV, with 2 electrons between them for every 15 atoms."]}, "run_times": {"this_property": ["r²SCAN+rVV10 single point with electric field gradients, 2 runs (15 atoms): 11 s (432 k-points) and 18 s (6×6×6 k-mesh) on 16 vCPUs (AMD EPYC)."]}}